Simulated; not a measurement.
{"formula": "Ba(AsF6)(BF4)", "space_group": "Pnma", "property": "lattice thermal conductivity", "of": {"temperature_K": 300}, "method": {"name": "harmonic phonons by finite displacements in r²SCAN", "program": "Our DFT code for the forces and phonopy 4.13 for the interpolation, with our own scripts for the force constants and sums", "known_error": "In our tests of r²SCAN, 11 of 136 crystals with a measured structure had an imaginary mode, and in 7 crystals whose lowest mode was at 20i to 73i cm⁻¹, VASP's lay within 9 cm⁻¹ of it."}, "notes": ["The remaining notes are on the crystal's structure and ground state.", "The gap of a halide in r²SCAN is typically 25 to 35% too narrow, by our tests."], "caution": "Some of these results are doubtful; see the notes after them.", "values": {"conductivity_W_per_m_K": null}, "structure": {"cell": {"a": 10.519, "b": 6.346, "c": 11.949}, "sites": [["Ba", "4c", 0.2372, 0.25, 0.1105], ["B", "4c", 0.3602, 0.25, 0.4281], ["As", "4c", 0.4818, 0.25, 0.8009], ["F", "4c", 0.0773, 0.25, 0.815], ["F", "4c", 0.3245, 0.25, 0.3153], ["F", "4c", 0.3864, 0.25, 0.9202], ["F", "4c", 0.4927, 0.25, 0.4353], ["F", "8d", 0.0757, 0.0552, 0.6368], ["F", "8d", 0.115, 0.5555, 0.2427], ["F", "8d", 0.1888, 0.571, 0.9807]], "relaxed_in": "r²SCAN", "starting_structure": "a calculated one from the Materials Project"}, "ground_state": {"method": "r²SCAN", "program": "our DFT code", "energy_above_hull_meV_per_atom": 0, "magnetic_order": "none"}, "notes_on_the_results": {"notes": ["No conductivity was calculated, since the Boltzmann equation needs every phonon to be real.", "There are imaginary modes at 8 of the 8 wavevectors that were calculated. The lowest calculated mode is 35i cm⁻¹ at Γ. It has 99% of its kinetic energy on F. F moves furthest. So the crystal would distort at 0 K, unless zero-point motion prevents it. Heat can make such a structure stable, which harmonic phonons can't show."]}, "run_times": {"this_property": ["Our DFT code, r²SCAN single point (52 atoms, 16 k-points): 36 s on 4 vCPUs (AMD EPYC).", "Our DFT code, r²SCAN single point, 195 runs: from 12 s (52 atoms, 16 k-points) to 50 s (104 atoms, 8 k-points) on 16 vCPUs (AMD EPYC), summing to 94 min.", "Our DFT code, r²SCAN DFPT permittivity and Born charges with their ground state (52 atoms, 12 k-points, further k-points of its own for the field's response): 91 s on 4 vCPUs (AMD EPYC 9R45).", "phonopy, phonon spectrum and thermal properties from given force constants (52 atoms): 15 s on 4 vCPUs (AMD EPYC).", "phonopy, phonon density of states from given force constants (52 atoms): 4 s on 4 vCPUs (AMD EPYC).", "Together these used 25 vCPU-hours."]}}